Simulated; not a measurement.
{"formula": "Ag2CdSiTeSe3", "space_group": "Cm", "property": "point defect", "of": {"defect": "Li on Cd's site"}, "method": {"name": "r²SCAN+rVV10 supercell at one k-point, searched from several starting structures in PBEsol, corrected for its size, and set against HSE06's band edges", "program": "VASP 6.6.1, with our DFT code for the band edges and the permittivity, and pydefect 0.10.1 for the correction", "known_error": "Twenty-four acceptors' levels were 0.26 eV from measured ones on average, and mostly too deep; formation energies were 0.5 eV off for Schottky and Frenkel pairs, nearly all in halides, and a like calculation of neutral oxygen vacancies was 0.8 eV off."}, "notes": ["Charges from +1 to −1 were calculated, in a supercell of 48 atoms whose images lie 11.1 Å apart. There, at one mean-value k-point, away from Γ, VASP relaxed eight defect structures with PBEsol, and then, with r²SCAN+rVV10, the best at each charge that the defect held. A relaxation stops, often at its first step in the second functional, once it is predicted to gain under 4 meV more in the first or 8 meV in the second, and that gain is counted. One that runs out of steps may have up to 50 meV left. The size correction (after Kumagai and Oba) uses a static permittivity of 9.7 to 11.2 by axis.", "Only the nearest neighbours are listed, so longer bonds may be left out.", "The remaining notes are on the crystal's structure and ground state.", "r²SCAN+rVV10 puts Cu's and Ag's filled d levels too high, so such a compound's gap is typically 0.6 to 1.1 eV too narrow, and can close."], "caution": "Some of these results are doubtful; see the notes after them.", "values": {"host_band_gap_eV": 1.21, "stable_charges": [0, -1], "further_charges_may_be_stable": true, "transition_levels": [{"charges": "0/-1", "above_valence_band_eV": null, "below_conduction_band_eV": null}], "formation_energy_with_fermi_level_at_valence_band_top_eV": {"0": null, "-1": 0.67}, "formation_energy_with_fermi_level_in_mid_gap_eV": 0.06, "growth_for_these_energies": {"favours_the_defect": "most", "chemical_potentials_from_elements_at_0_K_eV": {"Li": -2.19, "Cd": -1.26}, "in_equilibrium_with": ["the phases into which the crystal would decompose, in its place", "elemental Te", "solid Ag₂Te from the Materials Project", "solid SiSe₂ (structure by analogy)", "solid Cd₄SiSe₆ from the Materials Project", "solid Ag₈SiSe₆ from Alexandria", "solid Li₂CdSiSe₄ from Alexandria"]}}, "structure": {"cell": {"a": 8.453, "b": 8.272, "c": 7.328, "beta": 124.04}, "sites": [["Ag", "4b", 0, 0.2284, 0], ["Cd", "2a", 0.4725, 0, 0.4823], ["Si", "2a", 0.965, 0, 0.4795], ["Te", "2a", 0.3234, 0, 0.7419], ["Se", "2a", 0.8543, 0, 0.7006], ["Se", "4b", 0.3675, 0.2787, 0.2518]], "relaxed_in": "r²SCAN+rVV10", "starting_structure": "a calculated one from the Open Quantum Materials Database"}, "ground_state": {"method": "r²SCAN+rVV10", "program": "our DFT code", "energy_above_hull_meV_per_atom": 62, "magnetic_order": "none"}, "notes_on_the_results": {"notes": ["Aligned by the mean electrostatic potential, HSE06's valence-band top lies 0.34 eV below r²SCAN+rVV10's, and its conduction-band bottom 0.22 eV above r²SCAN+rVV10's, whose gap is 0.65 eV with the supercell's settings. These values leave out spin–orbit coupling, which hardly changes the ground state's gap. Unless it is said below, a deep level stays put while those edges move, so its depth changes by that edge's shift.", "The level (0/−1) isn't settled: at a charge of 0, the search for a trapped hole found only one that has at most a quarter of its orbital on any one atom, and whose depth this method can't give. It isn't known whether the defect can turn positive.", "At a charge of −1, it has 3 Se at 2.60 Å and 1 Te at 2.79 Å, where Cd had 3 Se at 2.69 Å and 1 Te at 2.81 Å.", "These energies put the crystal 62 meV per atom above its competing phases of other formulas, so it is taken as level with them, which narrows the chemical potentials' range or fixes them.", "These further numbers aren't settled. At a charge of 0 the search for a trapped hole found one that is bound by 0.23 eV, but only 20% of it lies on its leading atom. The distortion that traps the hole costs 0.11 eV, so that its light would peak at 0.87 eV.", "These numbers aren't settled, and are only for information. With the Fermi level at the valence-band top, the formation energy came out at 0.57 eV or less at a charge of 0. A bound isn't a run's energy, but that of the next charge with a weakly bound carrier added.", "With the Fermi level less than 0.54 eV below the conduction-band bottom its energy is below zero, so it would form until it had pushed the Fermi level back. No growth is in equilibrium with so unstable a crystal. Its own atoms' chemical potentials are on average 0.06 eV higher than those that are used, and one element's may be many times that, which would shift the formation energies, but not the levels."]}, "run_times": {"this_property": ["Our DFT code, r²SCAN single point, 2 runs (8 atoms): 11 s (45 k-points) and 22 s (180 k-points) on 4 vCPUs (AMD EPYC).", "Our DFT code, r²SCAN single point with band energies (8 atoms, 120 k-points, bands at 195 k-points): 22 s on 16 vCPUs (AMD EPYC).", "Our DFT code, r²SCAN single point with band energies, 2 runs (8 atoms, 120 k-points, bands at 15 k-points): 28 to 32 s each on 4 vCPUs (Intel Xeon).", "Our DFT code, HSE06 single point with band energies (8 atoms, 75 k-points, bands at 1 k-point): 80 s on 16 vCPUs (AMD EPYC).", "Our DFT code, r²SCAN single point with band energies (8 atoms, 100 k-points, bands at 4 k-points): 17 s on 4 vCPUs (AMD EPYC).", "Our DFT code, r²SCAN DFPT Γ-point phonons, permittivity and Born charges with their ground state (8 atoms, 180 k-points, further k-points of its own for the field's response): 2.6 min on 16 vCPUs (AMD EPYC).", "pydefect, finite-size charge corrections, 14 runs: 1 to 3 s each on 4 vCPUs (AMD EPYC), summing to 31 s.", "Its runs, timed or not, include those on the perfect crystal, and any on an element, but not those behind its hull of competing phases."]}}